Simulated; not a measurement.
{"film": "amorphous In–Ga–Zn oxide (In:Ga:Zn = 1:3:2)", "defect": "an oxygen vacancy", "series": "Oxygen vacancies in amorphous In–Ga–Zn oxide (In:Ga:Zn = 1:3:2), from site to site", "method": "Plane-wave PAW DFT in our DFT code, at the one k-point (¼, ¼, ¼) and at the film's own fixed lattice. r²SCAN found the structures, with the middle of a smooth cutoff at 330 eV in the searches and then at 540 eV. HSE06, DD-PBE0 and HISS are single points at those structures, at 510 eV. DD-PBE0 has 1/ε∞ = 0.294 of exact exchange, by the film's calculated ε∞, and HISS is a double range-separated hybrid. An even number of electrons was relaxed without spin, and then tested for a lower magnetic state in r²SCAN, but in the hybrids only at saddles with a narrow gap. \"HSE06, relaxed\" is no single point, but has each structure converged again in HSE06. At each charge DFT relaxed starting structures about the site, and for a full shell that stayed there a learned potential proposed more. The lowest form at the site was taken, which needn't be the lowest in the cell. Where hops were searched, it then settled, step by step, into any lower minimum that it reaches with its electrons kept, either over less than 0.2 eV or, if that minimum is no hop away, by a way no higher than its lowest hop. Values are for the settled form unless they say otherwise. A vacancy lies at that O site of the perfect film which is left over when all O are matched to those by the least movement, so it can move while trapped electrons stay on some of the same metals. An ionised one often settles at another site, and its main level then includes that move. Annealing, which wasn't done, would let an ionised one find lower sites and the glass close up further about it, and so raise its levels. A formation energy has the Fermi level at the conduction edge, counts O from ½O₂ and H from ½H₂ at rest, and has Kumagai and Oba's correction for a charge's images. A level (q/q′) is the Fermi level at which those charges tie. Levels are counted from the same method's conduction edge in the perfect cell, with its atoms at rest, so a negative one is in the gap and a positive one in the band. That edge is at Γ, from a 2×2×2 mesh. Electrons that spread over more than a quarter of the atoms are the band's, and give no value. Atoms' shares and charges, lengths and harmonic wavenumbers are r²SCAN's. A free energy adds the ideal gas and three modes for each atom that comes or goes, and no other change in the film's vibrations or edges. To see whether the glass itself had relaxed, each full shell's form was undone, with any missing O put back in the best of up to 25 holes. A form one hop away wasn't, and may include such a gain. It's the end of one of the lowest few hops, and others may end lower. In, Ga and Zn count as bonded to O within 2.65, 2.35 and 2.5 Å, and to H within 2.45, 2.2 and 2.25. A bond to O is broken or made if it passes that by 0.15 Å on both sides. Coordinates are in Å from the O, the vacant site, the H or the middle of two H.", "film's_making": "The film is modelled by 8 cubic, periodic and stoichiometric cells of 168 atoms, with no surface and no hydrogen of their own. A learned potential cooled each from a melt, at 10 K/ps from 1,900 to 700 K, at no pressure. r²SCAN relaxed the cells to zero pressure, though a cube keeps a shear stress of about 1 GPa, and aged them: it put a vacancy (neutral, and +2) or a proton at each O, or a hydride beside each metal atom, relaxed, undid that and relaxed again, and kept any form that was over 0.04 eV lower with no O–O or metal–metal bond. A wider search can still find lower ones. A sputtered or ALD film isn't made so, and its structure may differ.", "known_errors": "At 34 sites r²SCAN's search was repeated with twice the effort and another seed. Of their 60 forms, 49 kept their energy within 0.05 eV. Seven came out lower, by up to 0.4 eV (about 30% of r²SCAN's gap), and four higher, by up to 0.75. Forms in five compositions were relaxed again in cells eight times as large, in r²SCAN at the lower cutoff and with no new search. Some bare vacancies then gave their electrons to the band, and fell by 0.4 to 1.5 eV (30% of r²SCAN's gap or more), so the small cell can hold forms that a film wouldn't. They were all three neutral ones whose filled level lay within 0.3 eV of the conduction edge, three of 13 from there to 0.7, and seven of nine at +1 within 0.6, but none of 13 deeper forms. With electrons kept at the defect, 39 levels moved by 0.05 eV (root mean square; 4% of that gap), and 81 formation energies by 0.06, but 20 others, in which more than five atoms move over 0.5 Å, by 0.18 (15%). At the same structures, 16 r²SCAN levels differed in VASP by 0.04 eV, and 40 formation energies by 0.07 (root mean squares; 3 and 5% of the gap). From each method's conduction edge, 29 levels lay on average 0.57 eV higher in r²SCAN than in the RPA with G₀W₀'s edge, and 0.40 higher in HSE06 (19 and 14% of G₀W₀'s gap). DD-PBE0's and HISS's differed from the RPA's by 2 and 5% of it (root mean squares), though their gaps are 17% wider. Where the ionised vacancy barely stays at its site, how far it settles depends on the search. ", "lab_check": "We found no measured thermodynamic level or formation energy of this defect in an amorphous film, so those and their trends with composition are unchecked. In crystalline ZnO, each method makes the vacancy deep, with no stable +1 charge, as is observed. Its filled level's depth there was 32% (1.0 eV) less than its absorption peak's energy in HSE06, which misses our bar of 0.8 eV, and 9 to 11% less in DD-PBE0 and HISS. With no bar set, 53 neutral vacancies' filled levels in amorphous InGaZnO₄ were compared with the mean optical depths of states in two sorts of transistor, which were put down to vacancies only by comparison with DFT. On average HSE06's were 17 and 31% too shallow, DD-PBE0's 36 and 13% too deep, and HISS's within 15%. HSE06's gap of amorphous InGaZnO₄ is 21% under measured ones, and DD-PBE0's and HISS's are 8 to 9% over.", "cell": {"atoms": "In12 Ga36 Zn24 O96", "side_Å": 12.78, "film's_density_g/cm³": 5.48}, "site": "cell 3, site 72 (In3Ga), an O that was chosen at random, apart from its cell's others", "that_O_in_the_perfect_film": {"its_metals_(and_how_many_O_each_has)": "Ga at 1.84 Å (4 O), In at 2.22 Å (6 O), In at 2.34 Å (6 O), In at 2.41 Å (6 O)", "Bader_charge_e": -1.3, "electron's_potential_energy_over_the_mean_at_O_eV": 0.02, "atoms_within_3.5_Å_xyz": "O 0.00 0.00 0.00; Ga -0.60 -1.73 -0.20; In -0.25 1.03 1.95; In -1.93 0.92 -0.95; In 1.53 0.43 -1.81; O -0.16 2.00 -1.77; O 2.53 -0.95 -0.59; O -2.35 -1.33 -0.73; O -1.90 1.87 0.92; O -1.00 -2.32 1.51; Zn 2.77 -0.47 1.20; O 1.04 2.70 1.31; O 1.78 0.38 2.63; O 0.34 -0.78 -3.09; O -0.07 -3.10 -1.24; Zn 1.07 3.27 -0.51"}, "cell's_gap_eV": {"r²SCAN": 1.78, "HSE06": 2.94, "DD-PBE0": 4.08, "HISS": 3.87, "HSE06, relaxed": 3.0}, "calculated_static_permittivity_in_the_correction": 11.3, "charges": [{"charge": "+2", "starting_structures": "21, of which 21 went to another place or bonding", "has_settled_at_another_O_site": {"its_metals_(and_how_many_O_each_has)": "Zn at 1.93 Å (5 O), In at 2.10 Å (6 O), In at 2.12 Å (6 O)", "Bader_charge_e": -1.28, "electron's_potential_energy_over_the_mean_at_O_eV": 0.75}, "from_the_chosen_site_Å": 2.82, "film's_change": {"furthest_move": "O by 2.39 Å", "move_over_0.5_Å": "9 O, 1 Ga and 3 Zn", "bonds_broken": "2 Ga–O and 2 Zn–O", "bonds_made": "2 In–O, 4 Ga–O and 3 Zn–O"}, "atoms_within_3.5_Å_xyz": "O -1.75 -0.60 -0.97; In 0.00 -0.93 -2.02; O 1.58 -1.68 -0.65; In 1.87 -0.98 1.34; Zn -1.07 2.48 0.44; O 1.47 0.79 2.57; O 3.00 0.75 0.49; O 0.98 2.95 0.42; O 1.73 0.17 -2.61; O -0.77 2.58 -1.62; O -1.06 1.84 2.35; O 0.57 -1.54 2.91; Ga -0.20 0.45 3.36; O -2.96 1.79 0.43", "formation_energy_eV": {"r²SCAN": 3.55, "HSE06": 3.91, "DD-PBE0": 4.99, "HISS": 5.2, "HSE06, relaxed": 3.98}, "of_which_the_images'_correction_in_r²SCAN_eV": 0.49, "a_lower_form_one_hop_away": {"hop": "the vacancy moves", "barrier_in_r²SCAN_eV": 0.45, "formation_energy_eV": {"r²SCAN": 2.87, "HSE06": 3.09, "DD-PBE0": 4.06, "HISS": 4.03, "HSE06, relaxed": 3.16}}}, {"charge": "+1", "starting_structures": "6, of which 1 gave electrons to the conduction band", "trapped_electrons": {"of_the_highest_filled_level": "Ga with 3 O has 30% (and gains 0.49 e), In with 5 O has 5% (and gains 0.09 e)", "closest_of_those_metals": "Ga–In at 3.70 Å, against 3.52 in the perfect film"}, "film's_change": {"furthest_move": "Zn by 0.63 Å", "move_over_0.5_Å": "1 Zn and 1 O", "bonds_broken": "1 Ga–O", "bonds_made": "2 Zn–O"}, "trapped_electrons'_Kohn–Sham_level_eV": {"r²SCAN": -0.86, "HSE06": -1.41, "DD-PBE0": -2.4, "HISS": -1.96, "HSE06, relaxed": -1.52}, "formation_energy_eV": {"r²SCAN": 4.48, "HSE06": 4.56, "DD-PBE0": 5.14, "HISS": 5.43, "HSE06, relaxed": 4.57}, "of_which_the_images'_correction_in_r²SCAN_eV": 0.13}, {"charge": "0", "starting_structures": "39, of which 9 gave electrons to the conduction band", "trapped_electrons": {"of_the_highest_filled_level": "Ga with 3 O has 25% (and gains 0.79 e), In with 4 O has 12% (and gains 0.37 e)", "closest_of_those_metals": "Ga–In at 2.64 Å, against 3.06 in the perfect film"}, "film's_change": {"furthest_move": "O by 0.72 Å", "move_over_0.5_Å": "1 O and 1 Zn", "bonds_broken": "1 In–O and 1 Ga–O", "bonds_made": "2 Ga–O and 2 Zn–O"}, "atoms_within_3.5_Å_xyz": "Ga -0.82 -1.48 -0.26; In -1.84 0.87 -0.86; In -0.17 1.09 2.20; O -0.04 1.92 -1.72; O 2.33 -0.94 -0.60; In 1.63 0.44 -1.96; O -1.70 1.86 1.00; O -1.01 -2.04 1.53; Zn 2.56 -1.04 1.32; O 1.58 -0.04 2.69; O -0.20 -2.97 -1.15; O 1.10 2.69 1.38; O 0.41 -0.78 -3.19; O -2.74 -1.86 -0.43; Zn 1.14 3.26 -0.47", "trapped_electrons'_Kohn–Sham_level_eV": {"r²SCAN": -1.02, "HSE06": -1.68, "DD-PBE0": -2.69, "HISS": -2.26, "HSE06, relaxed": -1.82}, "formation_energy_eV": {"r²SCAN": 4.01, "HSE06": 3.73, "DD-PBE0": 3.81, "HISS": 4.12, "HSE06, relaxed": 3.72}}], "level_(+2/0)_from_the_conduction_edge_eV": {"r²SCAN": 0.23, "HSE06": -0.09, "DD-PBE0": -0.59, "HISS": -0.54, "HSE06, relaxed": -0.13}, "that_level_with_the_lower_forms_one_hop_away_eV": {"r²SCAN": 0.57, "HSE06": 0.32, "DD-PBE0": -0.12, "HISS": 0.04, "HSE06, relaxed": 0.28}, "stable_charge_at_the_conduction_edge,_before_any_hop": {"r²SCAN": "+2", "HSE06": "0", "DD-PBE0": "0", "HISS": "0", "HSE06, relaxed": "0"}, "those_methods_agree_on_it": false, "levels_with_every_charge_at_the_chosen_site_eV": {"(+1/0)": {"r²SCAN": -0.47, "HSE06": -0.82, "DD-PBE0": -1.33, "HISS": -1.32, "HSE06, relaxed": -0.85}}, "notes": ["At charge +2, the film doesn't go back once the defect is undone, but in r²SCAN stays 0.09 eV over where it began.", "In HSE06, HISS and relaxed HSE06, the other charge is the stable one after that hop."], "note_on_the_runs": "A run of rough relaxations has up to four, with the time of all and the steps of the longest.", "run_times": ["rough r²SCAN relaxations of a search, in our DFT code, 35 runs (167 to 168 atoms): 55 to 1,332 s each on 8 vCPUs (AMD EPYC, Intel Xeon).", "relaxations with a learned potential, and not DFT (167 atoms): 5 s on one shared H100.", "r²SCAN relaxation and single point, in our DFT code, 6 runs (167 to 168 atoms): 217 to 466 s each on 8 vCPUs (AMD EPYC).", "single points in HSE06, DD-PBE0, HISS, with the search for lower states, in our DFT code, 4 runs (167 to 168 atoms): 37 to 176 s each on one H200.", "HSE06 relaxation and single point, in our DFT code, 4 runs (167 to 168 atoms): 19 to 65 s each on one H200.", "rough r²SCAN relaxations of a search, in our DFT code, 4 runs (167 atoms): 241 to 400 s each on 4 vCPUs (AMD EPYC, Intel Xeon).", "the molecule O₂ in each method, in our DFT code (2 atoms): 68 s on one H200.", "r²SCAN force constants by finite differences, in our DFT code (168 atoms): 239 s on 8 vCPUs (AMD EPYC).", "single points in r²SCAN, HSE06, DD-PBE0, HISS, with the search for lower states, in our DFT code (168 atoms): 130 s on one H200.", "single points in HSE06, with the search for lower states, in our DFT code (168 atoms): 36 s on one H200."]}